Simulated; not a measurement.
{"fragment": "MoHCp", "formula": "MoC5H6", "abbreviations": {"Cp": "cyclopentadienyl, C5H5"}, "face": "hexagonal MoSi₂(10-11)", "about": "Part of a network of reactions for the thermal atomic layer deposition of MoSi2 on itself. The slab was cut from the crystal at rev-vdW-DF2's lattice (a = 4.612, c = 6.600 Å), and is 6.8 Å thick, with its lowest 45% of atoms held and Si outermost. In rev-vdW-DF2 it had the lowest surface energy, by only 0.7%, of 24 endings of 6 low-index faces that aren't polar, each in its smallest cell, at chemical potentials midway between those of the film's equilibria with its two neighbouring solids. In rev-vdW-DF2's tests of this slab with Cl, CO and an adatom, a finer k-mesh than the energies' moved an energy of adsorption by up to 0.02 eV (1.5%), a wider cell (where the site was the same) by 0.02 eV (1.3%), and more held layers by 0.03 eV (2.0%), where the percentages are of those energies' mean size. The solid MoSi2 of a cycle's reactions is the usual form, against which this one's static energy is +0.028 eV an atom in rev-vdW-DF2. The film is taken to be this form of the crystal, though it may grow in another, or be amorphous.", "method": "Plane-wave PAW DFT. rev-vdW-DF2 made the structures and vibrations, from starts that learned potentials proposed, and r²SCAN+rVV10, optB88-vdW and RPBE are single points on those structures. optB88-vdW is close kin to rev-vdW-DF2, so their agreement shows little, and RPBE has no dispersion, so it binds large fragments too weakly. A star marks what is adsorbed. Each fragment is alone in its cell on a clean face, where a film that grows is crowded and rough. Energies are electronic, with no zero-point energy unless they say so. The slab is Mo18Si42, with its lowest 27 atoms held, in a cell of 1.07 nm² by 25 Å, with a dipole correction. Its k-mesh is 2×2 shifted for structures and 3×3 for energies, which are extrapolated from a Gaussian smearing of 0.2 eV. Each energy had a search for lower electronic states. rev-vdW-DF2's also tested for a magnet, and the other methods have spin only where it found one. Free molecules and solids were relaxed in rev-vdW-DF2 too, in cells and meshes of their own, and each method has one cutoff for them and the slab. Atoms count as bonded within 1.22 times the sum of their covalent radii plus 0.1 Å, and hollows of different stacking aren't told apart. Wavenumbers are with the slab held still, so by the reduced mass the stretch of a bond to one of its atoms is too low, by up to about half where that atom is much the lighter.", "search": "The learned potential PET-MAD relaxed 112 starts, which were made by docking it at random sites. It then tried 96 changes to the lowest. Another learned potential relaxed 144 more starts. DFT relaxed 5 of the proposed structures.", "known_errors": ["Against 9 binding energies of H, O and small molecules on Ru, Rh and Ir, derived from measurements, the mean absolute error was 0.33 eV (29% of the mean size) in rev-vdW-DF2, 0.49 (43%) in r²SCAN+rVV10, 0.33 (29%) in optB88-vdW and 0.29 (25%) in RPBE. In rev-vdW-DF2, all of them were too strong. RPBE's error is mostly that of NH₃ and two alkanes, which it binds too weakly or not at all. In rev-vdW-DF2, 7 differences between them of over 0.2 eV (0.61 on average) were 25% off, and 100% had the right sign. So rev-vdW-DF2 missed our pass mark (0.2 eV and 25%, with differences under 50% off and 85% right in sign). Trends between faces are barely tested. No measured case had a halogen, a precursor or a large ligand, or was on Mo or a compound.", "In all 26 whole reactions that were checked against tabulated enthalpies (of metal halides, carbonyls and RuO₄), all four methods put the way from the gaseous precursor to the film too far uphill, by a mean 1.6 to 1.9 eV a molecule (47% to 57% of the mean size). Their spread doesn't show this error, and how it's shared among the steps is unknown.", "A random 75 early fragments were searched again, about three times as hard and from another seed. In rev-vdW-DF2 that found a state over 0.1 eV lower (3% of a mean formation energy) in 6 of them, by at most 0.8 eV. The larger ones among them had had about 50 to 65 starts on PET-MAD, where later ones have 112."], "first_starts_that_became_something_else_on_PET-MAD": {"Mo(Cp)* + H*": 3, "MoH2(cyclo[CCHCHCHCH])*": 1}, "formation_energy_eV": {"reaction": "Mo(solid) + 5 CH4(g) → MoH(Cp)* + 7 H2(g)", "rev-vdW-DF2": 3.81, "r²SCAN+rVV10": 4.28, "optB88-vdW": 3.86, "RPBE": 5.15, "range": "1.34 eV, 31% of their mean size (0.47 eV without RPBE)", "signs": "agree"}, "in_rev-vdW-DF2": {"bonded": "Mo to 1 Mo and 4 Si", "bonds_to_the_slab_Å": {"Mo1–Si(s)": [2.52, 2.53, 2.55, 2.58], "Mo1–Mo(s)": [3.1]}, "own_bonds_Å": {"Mo1–C2": 2.33, "Mo1–C4": 2.35, "C2–C4": 1.43, "Mo1–C6": 2.34, "C4–C6": 1.42, "Mo1–C8": 2.33, "C6–C8": 1.44, "Mo1–C10": 2.32, "C2–C10": 1.43, "C8–C10": 1.43, "Mo1–H12": 1.7}, "bader_charge_e": 0.21, "bader_charges_e": {"Mo1": 0.73, "C2": -0.11, "C4": -0.12, "C6": -0.14, "C8": -0.13, "C10": -0.12}, "work_function_eV": {"clean": 5.07, "with_it": 4.32}, "d_band_centre_of_the_bonded_atoms_when_clean_eV": -0.28, "largest_move_of_a_slab_atom_Å": 0.24, "wavenumbers_cm-1": "66 67 77 150 153 191 339 359 369 471 590 591 678 797 803 815 820 824 887 893 989 996 1044 1048 1100 1244 1339 1349 1403 1409 1841 3127 3137 3146 3151 3163", "poses_and_their_eV_above_it_on_the_structures_mesh": [["Mo to 1 Mo and 4 Si", 0.0], ["Mo to 1 Mo and 4 Si; H to 1 Mo", 0.01], ["Mo to 3 Mo and 3 Si; H to 1 Mo", 0.11], ["Mo to 2 Mo and 3 Si; H to 1 Mo", 0.25]], "structure_Å": "Mo1 0.00 0.00 1.05; C2 0.38 -0.05 3.35; H3 1.16 -0.68 3.78; C4 0.53 1.31 2.94; H5 1.43 1.90 3.01; C6 -0.73 1.75 2.42; H7 -0.94 2.74 2.02; C8 -1.66 0.67 2.54; H9 -2.72 0.71 2.30; C10 -0.97 -0.44 3.12; H11 -1.41 -1.41 3.35; H12 1.12 -1.25 1.32; Mo(s) 0.14 1.35 -1.73; Si(s) 1.08 -1.04 -1.01; Si(s) -1.98 0.07 -0.50; Si(s) -0.86 -2.21 0.05; Si(s) 1.99 1.19 0.03"}, "run_times": ["a search for a fragment's poses with the learned potential PET-MAD (72 atoms): 591 s on 16 vCPUs (Intel Xeon).", "relaxations with a learned potential, and not DFT (72 atoms): 26 s on one shared H100.", "rev-vdW-DF2 relaxation of a slab, 6 runs (60 to 72 atoms): 35 to 651 s each on 16 vCPUs (AMD EPYC, Intel Xeon).", "rev-vdW-DF2 single point on a slab, with a search for lower electronic states, 3 runs (60 to 72 atoms): 21 to 163 s each on 16 vCPUs (AMD EPYC, Intel Xeon).", "r²SCAN+rVV10 single point on a slab, with a search for lower electronic states, 2 runs (60 to 72 atoms): 94 to 122 s each on 16 vCPUs (AMD EPYC, Intel Xeon).", "optB88-vdW single point on a slab, with a search for lower electronic states, 2 runs (60 to 72 atoms): 38 to 48 s each on 16 vCPUs (Intel Xeon).", "RPBE single point on a slab, with a search for lower electronic states, 2 runs (60 to 72 atoms): 33 to 47 s each on 16 vCPUs (Intel Xeon).", "rev-vdW-DF2 force constants of an adsorbate by finite differences in the DFT code, 2 runs (72 atoms): 726 to 813 s each on 16 vCPUs (AMD EPYC)."]}